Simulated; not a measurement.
{"material": "amorphous Ta₀.₈Si₀.₂O₂.₄ on Ga₂AsSb", "family": "amorphous insulators on silicon, germanium and other cubic channels", "design": {"channel": "Ga2AsSb", "host": "Ta", "guest": "Si", "share": 0.2, "nitrogen": 0}, "what": "one cell of amorphous Ta₀.₈Si₀.₂O₂.₄", "formula": "Ta24O72Si6", "method": "Quenched from the melt with the learned potential PET-MAD, which also gave the vibrations, and relaxed with its cell in r²SCAN (our DFT code). The gap with vibrations is from one snapshot, so its difference from the gap at rest is noisy. A gap is at Γ. It passes over one filled level for every 20 anions, and up to as many empty ones that are spread over fewer than ten atoms. The optical permittivity is from r²SCAN in VASP.", "check_against_measurements": {"summary": "This method failed its check, against internal photoemission from one group on 12 channels and photoemission from seven groups on silicon. Between channels, a change in the insulator's conduction edge over the channel's valence edge was 0.68 eV off (root mean square), where 0.5 was allowed and predicting no change gives 0.70. A change of insulator was 0.69 eV off for electrons, against 0.64, and 0.87 for holes, against 0.92. Without silica, both were about twice as far off as predicting no change. Against internal photoemission, the conduction edges of insulators other than silica lay 0.5 eV too low on silicon, on average, and 0.5 eV too high on germanium. Barriers for holes were 0.7 eV too high on average, and Al₂O₃'s and HfO₂'s on silicon 0.9 to 2.3 eV too high. Nine of the alloy channels weren't compared, SiGe among them. The channel's gap, which the barrier for electrons subtracts, is unchecked, as are the density, the permittivity and the bonds.", "properties": {}}, "caveats": ["By our own rule, a cell is partly crystallised if its cations' strongest Bragg peak is over half a perfect crystal's. Glassy ones have 0.15 to 0.4 of it, and some lie between.", "The hybrid's gaps of these glasses can miss those of real films by about 2 eV either way. Silica's is 9.9 eV against a measured 8.9 (Afanas'ev and Stesmans, 2000)."], "quench_ps": 14.1, "partly_crystallised": false, "density_g_cm3": 6.232, "optical_permittivity_zz": 3.71, "gap_ev": {"r2scan": 4.163, "hse06": 5.251, "dielectric_dependent_pbe0": 6.206, "dielectric_dependent_pbe0_with_vibrations": 6.105}, "cations": {"Si": {"anions_around": 4.0, "median_bond_angstrom": 1.626}, "Ta": {"anions_around": 5.542, "median_bond_angstrom": 1.935}}, "largest_force_left_ev_angstrom": 0.035, "structure_from_learned_potential": {"lattice_angstrom": [[11.475, 0.0, 0.0], [0.0, 11.475, 0.0], [0.0, 0.0, 11.475]], "sites_fractional": [["O", 0.3408, 0.9556, 0.2647], ["Ta", 0.3247, 0.2833, 0.7043], ["Ta", 0.0258, 0.4588, 0.036], ["Ta", 0.7193, 0.3805, 0.9188], ["O", 0.2031, 0.2322, 0.2505], ["O", 0.9822, 0.8855, 0.1929], ["O", 0.1956, 0.6313, 0.7405], ["Ta", 0.641, 0.1562, 0.3085], ["Si", 0.3114, 0.9205, 0.1309], ["O", 0.4317, 0.9335, 0.0561], ["O", 0.0667, 0.1013, 0.6432], ["O", 0.8434, 0.5335, 0.3917], ["Ta", 0.8488, 0.1395, 0.0896], ["Ta", 0.8506, 0.5846, 0.2409], ["O", 0.3387, 0.2172, 0.0572], ["O", 0.7944, 0.2834, 0.0292], ["O", 0.7832, 0.1932, 0.2363], ["O", 0.6328, 0.2516, 0.8479], ["Ta", 0.1591, 0.6255, 0.3813], ["O", 0.5733, 0.1042, 0.1536], ["Ta", 0.5795, 0.1101, 0.7937], ["Si", 0.9245, 0.9899, 0.8674], ["O", 0.3579, 0.7934, 0.6957], ["O", 0.6946, 0.0893, 0.6805], ["O", 0.1426, 0.8772, 0.5996], ["O", 0.6474, 0.2486, 0.4463], ["O", 0.7797, 0.3908, 0.7636], ["O", 0.566, 0.3648, 0.019], ["O", 0.0504, 0.0541, 0.8586], ["Ta", 0.5186, 0.768, 0.7449], ["O", 0.3481, 0.347, 0.3886], ["O", 0.5808, 0.8563, 0.2211], ["Ta", 0.6136, 0.6501, 0.0353], ["O", 0.9311, 0.8778, 0.9525], ["O", 0.9297, 0.4534, 0.1701], ["O", 0.8425, 0.0876, 0.9271], ["O", 0.4672, 0.1253, 0.376], ["Ta", 0.1788, 0.1793, 0.105], ["O", 0.109, 0.3188, 0.0364], ["O", 0.0106, 0.6479, 0.2931], ["O", 0.4544, 0.3089, 0.5971], ["O", 0.1348, 0.7966, 0.3718], ["Ta", 0.7268, 0.9199, 0.6723], ["O", 0.7227, 0.88, 0.5192], ["O", 0.095, 0.1733, 0.431], ["O", 0.687, 0.0102, 0.3537], ["Si", 0.0778, 0.161, 0.7704], ["O", 0.6078, 0.0152, 0.9256], ["O", 0.6096, 0.6948, 0.4227], ["Si", 0.3896, 0.0082, 0.3864], ["O", 0.9953, 0.2729, 0.7794], ["O", 0.1331, 0.568, 0.0841], ["Ta", 0.5932, 0.9585, 0.0824], ["O", 0.5183, 0.722, 0.8965], ["O", 0.8148, 0.7647, 0.2707], ["O", 0.4274, 0.1582, 0.759], ["O", 0.2152, 0.0168, 0.0894], ["O", 0.9034, 0.6686, 0.0823], ["O", 0.5588, 0.4841, 0.4682], ["Ta", 0.6212, 0.8532, 0.3793], ["O", 0.8755, 0.9464, 0.7418], ["O", 0.357, 0.4495, 0.1278], ["O", 0.4789, 0.9066, 0.438], ["O", 0.7391, 0.5859, 0.582], ["O", 0.3086, 0.4273, 0.7782], ["Ta", 0.1134, 0.0246, 0.5099], ["Ta", 0.223, 0.7363, 0.6176], ["Ta", 0.9398, 0.4325, 0.7559], ["O", 0.0943, 0.4776, 0.8618], ["O", 0.086, 0.627, 0.5384], ["O", 0.2923, 0.6726, 0.486], ["Si", 0.224, 0.5311, 0.8328], ["O", 0.536, 0.3094, 0.2631], ["O", 0.1231, 0.4503, 0.3831], ["Ta", 0.4509, 0.3244, 0.1193], ["O", 0.89, 0.4563, 0.9329], ["Ta", 0.9045, 0.5911, 0.5555], ["O", 0.6663, 0.5394, 0.927], ["O", 0.5521, 0.9348, 0.7166], ["Ta", 0.505, 0.3349, 0.4447], ["O", 0.9838, 0.967, 0.4289], ["O", 0.9529, 0.428, 0.5911], ["Ta", 0.1901, 0.3073, 0.4093], ["O", 0.6986, 0.5818, 0.1634], ["O", 0.9073, 0.746, 0.4871], ["O", 0.0067, 0.1362, 0.1153], ["O", 0.2248, 0.2966, 0.5764], ["O", 0.2748, 0.6052, 0.2673], ["O", 0.2971, 0.5861, 0.9378], ["Ta", 0.9718, 0.8185, 0.3512], ["O", 0.2775, 0.0281, 0.4705], ["O", 0.527, 0.6429, 0.6349], ["O", 0.6915, 0.7755, 0.7393], ["Ta", 0.8671, 0.8243, 0.0945], ["Ta", 0.2994, 0.6209, 0.1039], ["Si", 0.6117, 0.6013, 0.5291], ["O", 0.7734, 0.9863, 0.1167], ["O", 0.9233, 0.5984, 0.7208], ["O", 0.6925, 0.7992, 0.0376], ["O", 0.2705, 0.7864, 0.1107], ["O", 0.2104, 0.2006, 0.7939], ["O", 0.4689, 0.6446, 0.1052]]}, "structure_after_r2scan": {"lattice_angstrom": [[11.288, 0.137, -0.279], [0.137, 11.355, -0.11], [-0.279, -0.11, 11.783]], "sites_fractional": [["O", 0.3405, 0.9676, 0.2621], ["Ta", 0.3245, 0.2866, 0.7023], ["Ta", 0.0205, 0.4622, 0.0317], ["Ta", 0.7152, 0.3814, 0.9126], ["O", 0.1947, 0.2305, 0.2537], ["O", 0.979, 0.8863, 0.2035], ["O", 0.1927, 0.6378, 0.7455], ["Ta", 0.651, 0.1578, 0.3102], ["Si", 0.307, 0.9226, 0.1331], ["O", 0.4233, 0.9328, 0.0571], ["O", 0.073, 0.101, 0.6444], ["O", 0.8504, 0.5291, 0.3834], ["Ta", 0.8451, 0.1441, 0.0868], ["Ta", 0.853, 0.5841, 0.2391], ["O", 0.3369, 0.217, 0.0683], ["O", 0.8017, 0.2916, 0.0245], ["O", 0.7838, 0.1986, 0.2319], ["O", 0.6258, 0.2548, 0.8417], ["Ta", 0.1669, 0.6236, 0.3822], ["O", 0.5655, 0.1084, 0.1601], ["Ta", 0.578, 0.1055, 0.7943], ["Si", 0.93, 0.9913, 0.8727], ["O", 0.3621, 0.7891, 0.6926], ["O", 0.6971, 0.0844, 0.6894], ["O", 0.1467, 0.8769, 0.6], ["O", 0.659, 0.2447, 0.4496], ["O", 0.7714, 0.3962, 0.7605], ["O", 0.5717, 0.3511, 0.0252], ["O", 0.0541, 0.0591, 0.8591], ["Ta", 0.526, 0.7621, 0.7406], ["O", 0.3445, 0.3388, 0.3946], ["O", 0.5811, 0.8601, 0.2184], ["Ta", 0.6091, 0.6544, 0.0333], ["O", 0.94, 0.8833, 0.9626], ["O", 0.9326, 0.454, 0.1641], ["O", 0.8397, 0.0872, 0.9269], ["O", 0.4723, 0.1297, 0.385], ["Ta", 0.1772, 0.1815, 0.1076], ["O", 0.1034, 0.3177, 0.0324], ["O", 0.0115, 0.6513, 0.2927], ["O", 0.4581, 0.3065, 0.6014], ["O", 0.1357, 0.7954, 0.3821], ["Ta", 0.7322, 0.9151, 0.6724], ["O", 0.7229, 0.8822, 0.5206], ["O", 0.0897, 0.1729, 0.4331], ["O", 0.6976, 0.0075, 0.3498], ["Si", 0.0799, 0.1626, 0.77], ["O", 0.5944, 0.0231, 0.9329], ["O", 0.6074, 0.6913, 0.4176], ["Si", 0.3938, 0.0117, 0.3857], ["O", 0.9887, 0.2723, 0.7785], ["O", 0.13, 0.5709, 0.0827], ["Ta", 0.5864, 0.9618, 0.0843], ["O", 0.5217, 0.7226, 0.8894], ["O", 0.8085, 0.7673, 0.2742], ["O", 0.424, 0.1489, 0.7481], ["O", 0.2064, 0.0166, 0.0856], ["O", 0.9007, 0.6718, 0.0859], ["O", 0.5517, 0.4775, 0.466], ["Ta", 0.6311, 0.8482, 0.3723], ["O", 0.8829, 0.938, 0.7502], ["O", 0.369, 0.4539, 0.1287], ["O", 0.4872, 0.9061, 0.4283], ["O", 0.7428, 0.577, 0.5672], ["O", 0.3089, 0.4329, 0.7779], ["Ta", 0.1176, 0.0253, 0.5119], ["Ta", 0.2217, 0.7303, 0.6189], ["Ta", 0.9335, 0.4345, 0.7534], ["O", 0.0911, 0.4794, 0.8603], ["O", 0.089, 0.6211, 0.5365], ["O", 0.2966, 0.6626, 0.4928], ["Si", 0.2203, 0.5342, 0.8344], ["O", 0.5381, 0.3092, 0.2715], ["O", 0.1192, 0.4515, 0.381], ["Ta", 0.4598, 0.32, 0.1243], ["O", 0.884, 0.4652, 0.9261], ["Ta", 0.91, 0.5853, 0.5499], ["O", 0.6489, 0.5344, 0.9269], ["O", 0.5574, 0.9304, 0.72], ["Ta", 0.5055, 0.3221, 0.4528], ["O", 0.9814, 0.9684, 0.435], ["O", 0.9522, 0.4209, 0.5933], ["Ta", 0.1844, 0.3051, 0.4093], ["O", 0.6986, 0.5814, 0.1567], ["O", 0.9071, 0.7436, 0.485], ["O", 0.0036, 0.1368, 0.1169], ["O", 0.223, 0.3002, 0.5753], ["O", 0.2741, 0.6039, 0.2672], ["O", 0.2919, 0.5869, 0.9437], ["Ta", 0.9674, 0.8188, 0.357], ["O", 0.2823, 0.0279, 0.4686], ["O", 0.5323, 0.6394, 0.6274], ["O", 0.7011, 0.7683, 0.7341], ["Ta", 0.8688, 0.8311, 0.0942], ["Ta", 0.297, 0.6201, 0.1065], ["Si", 0.6093, 0.5971, 0.5203], ["O", 0.7703, 0.9913, 0.1134], ["O", 0.9249, 0.6005, 0.7119], ["O", 0.6895, 0.8035, 0.0382], ["O", 0.265, 0.7876, 0.1194], ["O", 0.2126, 0.2097, 0.7922], ["O", 0.4666, 0.6569, 0.1003]]}, "run_times": ["r²SCAN and HSE06 on the channel's crystal in our DFT code (8 atoms): 91 s on 16 vCPUs (AMD EPYC).", "melt, quench and vibrations of the glass with PET-MAD, 6 runs (102 atoms): 1,055 to 2,287 s each on 4 vCPUs (AMD EPYC, Intel Xeon).", "r²SCAN relaxation of the glass in our DFT code, 6 runs (102 atoms): 179 to 364 s each on 16 vCPUs (AMD EPYC, Intel Xeon).", "levels of the glass in our DFT code, once with HSE06 and twice with dielectric-dependent PBE0, 6 runs (102 atoms): 189 to 661 s each on 16 vCPUs (AMD EPYC, Intel Xeon).", "melt and quench of the insulator on the channel with PET-MAD, 10 runs (236 atoms): 556 to 1,255 s each on 16 vCPUs (AMD EPYC, Intel Xeon).", "r²SCAN relaxation of the stack in our DFT code, 10 runs (236 atoms): 206 to 521 s each on 16 vCPUs (AMD EPYC, Intel Xeon)."]}